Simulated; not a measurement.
{"formula": "Ce2Ru2Sn", "space_group": "Cmmm", "property": "Mössbauer parameters", "of": {"nucleus": "99Ru"}, "method": {"name": "r²SCAN", "program": "dft", "known_error": "In our tests its isomer shifts missed 11 measured ones by 0.06 mm/s on average, of a range of 1.9."}, "notes": ["The parameters are for atoms at rest. Velocities are for the γ ray of 89.4 keV. The coupling is eQVzz, for the excited level's tabulated quadrupole moment Q of +231 mb (Stone, IAEA, INDC(NDS)-0833, 2021).", "The isomer shift is against Ru metal, from the density at the nucleus by a straight line that is fitted to the measured shifts of 11 sites. Four of those are complex ions, which we calculated in salts of our own choice. We haven't compared this nucleus's calculated couplings with measured ones.", "Spin–orbit coupling is left out, which can move the gradients at and beside Ce and Sn. In our tests it moved some heavy elements' by next to nothing, and Bi's in Bi₂Se₃ by over half.", "The remaining notes are on the crystal's structure and ground state.", "r²SCAN leaves the 4f electron of trivalent Ce at the Fermi level, which can make an insulator a metal. A partly filled 4f shell has several states in r²SCAN, and a calculation can end in one that is up to 0.1 eV per atom above the lowest."], "values": {"sites": {"Ru": {"isomer_shift_mm_per_s": -0.05, "quadrupole_coupling_mm_per_s": -1.36, "Vzz_1e21_V_per_m2": -17.6, "asymmetry": 0.28, "Vzz_axis": "along b (towards a neighbouring Sn)"}}}, "structure": {"cell": {"a": 3.808, "b": 15.45, "c": 3.742}, "sites": [["Ce", "4i", 0, 0.1457, 0], ["Ru", "4j", 0, 0.3244, 0.5], ["Sn", "2c", 0.5, 0, 0.5]], "relaxed_in": "r²SCAN", "starting_structure": "a calculated one from the Alexandria database"}, "ground_state": {"method": "r²SCAN", "program": "dft", "energy_above_hull_meV_per_atom": 64, "magnetic_order": "none"}, "notes_on_the_results": {"notes": ["By Löwdin's projections, Ru's d orbitals hold 7.42 electrons, and dxy + dx²−y² − (dxz + dyz)/2 − dz² is +0.10, with z along the axis of Vzz. These counts move charge from anions to cations, so they compare only between sites with like neighbours, and to about 0.03 electron. A positive imbalance makes Vzz more positive, but uneven p orbitals, which aren't counted, often outweigh it."]}, "run_times": {"this_property": ["r²SCAN single point with electric field gradients (5 atoms, 3,584 k-points): 72 s on 16 vCPUs (Intel Xeon).", "r²SCAN single point with electric field gradients (5 atoms, 1,728 k-points): 4.2 min on 4 vCPUs (Intel Xeon).", "r²SCAN single point (5 atoms, 800 k-points): 72 s on 4 vCPUs (Intel Xeon).", "Together these used 41 vCPU-minutes."]}}